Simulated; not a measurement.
{"formula": "Ga2O3", "space_group": "C2/m", "property": "refractive index and optical absorption", "method": {"name": "r²SCAN by independent particles, moved to HSE06's gap, without excitons, local fields, phonons or spin–orbit coupling", "program": "dft", "known_error": "In our tests on 54 crystals with direct gaps over 1.2 eV, it missed the refractive index measured below the gap by 3% on average, while Abbe numbers were about a quarter too high, and absorption near the edge was often only half the measured."}, "notes": ["The remaining notes are on the crystal's structure and ground state.", "The gap in r²SCAN is typically 20 to 30% too narrow, by our tests."], "values": {"refractive_index_at_long_wavelengths": 1.86, "electronic_permittivity": 3.47, "refractive_index_at_589_nm": 1.89, "refractive_index_at_589_nm_by_polarisation": {"at 6° from a": 1.88, "nearly perpendicular to the ab plane": 1.89, "along b": 1.9}, "birefringence_at_long_wavelengths": 0.024, "birefringence_at_589_nm": 0.022, "abbe_number": 43, "onset_of_direct_absorption_at_1_per_μm_eV": 4.28, "onset_above_band_gap_eV": 0.09, "onset_of_direct_absorption_at_10_per_μm_eV": 5.39, "direct_absorption_at_589_nm_per_μm": 0, "efficiency_of_an_ideal_solar_cell_0.5_μm_thick_by_direct_absorption_percent": 0.0}, "measured": ["The measured optical gap is 4.92 eV, the energy of the lowest exciton, at an unstated temperature, by spectroscopic ellipsometry, on a single crystal, taken here to be of the form with space group C2/m (Mock et al., arXiv:1704.06711, 2017).", "The measured optical gap is 4.79 eV, for light polarised along b, at room temperature, from a Tauc plot, on a single crystal, taken here to be of the form with space group C2/m (Jesenovec et al., arXiv:2201.03673, 2022). In this crystal's measurements the axes have been renamed where needed, so that a, b and c should be those of about 12.21, 3.04 and 5.80 Å. The papers and the calculated cell may name them otherwise.", "The measured optical gap is 4.51 eV, for light polarised along c, at room temperature, from a Tauc plot, on a single crystal, taken here to be of the form with space group C2/m (Jesenovec et al., arXiv:2201.03673, 2022). In this crystal's measurements the axes have been renamed where needed, so that a, b and c should be those of about 12.21, 3.04 and 5.80 Å. The papers and the calculated cell may name them otherwise.", "The measured electronic permittivity is 3.48, along a, by spectroscopic ellipsometry, on a single crystal (Sturm et al., arXiv:1507.05401, 2015). In this crystal's measurements the axes have been renamed where needed, so that a, b and c should be those of about 12.21, 3.04 and 5.80 Å. The papers and the calculated cell may name them otherwise.", "The measured electronic permittivity is 3.63, along b, by spectroscopic ellipsometry, on a single crystal (Sturm et al., arXiv:1507.05401, 2015). In this crystal's measurements the axes have been renamed where needed, so that a, b and c should be those of about 12.21, 3.04 and 5.80 Å. The papers and the calculated cell may name them otherwise.", "The measured electronic permittivity is 3.56, along c, at 0.75 eV, by spectroscopic ellipsometry, on a single crystal (Mock et al., arXiv:1704.06711, 2017). In this crystal's measurements the axes have been renamed where needed, so that a, b and c should be those of about 12.21, 3.04 and 5.80 Å. The papers and the calculated cell may name them otherwise.", "A measured optical gap includes the effect of vibrations, which usually narrow it, by as much as 1 eV in the widest gaps. The exciton's binding lowers it too, and only some calculations include that. It can lie above a calculated one where the gap is indirect or forbidden, or where it is read from a Tauc plot, which depends on the kind of transition that is assumed.", "Measured: electronic permittivity 3.53 (β).", "Measured: electronic permittivity 3.72 (square of refractive index).", "Measured: electronic permittivity 3.7 (from n squared).", "Measured: refractive index 1.93.", "Measured: refractive index 1.9 (β, approximate, near infrared).", "Measured: refractive index 1.95 (β, at 589 nm).", "Measured: refractive index 1.84 (single crystal, at 980 nm, lower of two values)."], "structure": {"cell": {"a": 12.257, "b": 3.039, "c": 5.808, "beta": 103.8}, "sites": [["Ga", "4i", 0.0905, 0, 0.2948], ["Ga", "4i", 0.3413, 0, 0.1855], ["O", "4i", 0.1642, 0, 0.6091], ["O", "4i", 0.1733, 0, 0.0635], ["O", "4i", 0.4963, 0, 0.7562]], "relaxed_in": "r²SCAN", "starting_structure": "a measured one from the Crystallography Open Database"}, "ground_state": {"method": "r²SCAN", "program": "dft", "energy_above_hull_meV_per_atom": 0, "magnetic_order": "none"}, "notes_on_the_results": {"notes": ["Every transition is moved up by 1.15 eV, which makes the least direct gap 4.20 eV, as in HSE06. That is also its band gap, to within 0.02 eV.", "The transition across r²SCAN's least direct gap, at Γ, is allowed: its Kane energy 2|p|²/m is 2.4 eV, as a mean over polarisations.", "Some polarisation reaches 1 per μm at 4.21 eV, and at 4.87 eV all of them do, a spread of 0.66 eV.", "Up to 11 eV, the mean ε₂, smoothed, has a peak of 3.2 at 9.3 eV.", "The onsets share the error of HSE06's gap. In our tests on crystals other than halides to which it gave 4 to 6 eV, HSE06 missed 14 measured band gaps by 0.4 eV on average, nearly always too narrow, and 28 edges of absorption by as much, either way."]}, "run_times": {"this_property": ["HSE06 single point with band energies (10 atoms, 72 k-points, bands at 2 k-points): 51 s on 16 vCPUs (Intel Xeon).", "r²SCAN single point with independent-particle optics, 2 runs (10 atoms, 160 k-points): 7 s (1 k-point for the optics, 15 empty bands) and 7.3 min (26 empty bands) on 4 vCPUs.", "Together these used 43 vCPU-minutes."]}}